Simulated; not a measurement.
{"formula": "LaPd3Pt2", "space_group": "P6/mmm", "property": "relaxed structure and formation energy", "method": {"name": "r²SCAN", "program": "our DFT code", "known_error": "On alloys and other crystals with few anions or none in our tests, it missed measured formation enthalpies by 0.05 eV per atom and volumes by 1.5% on average. Its competing phases and elements may have used any of our builds. Put on one zero, their energies agreed within 0.13 meV per atom in nine of ten, but about one magnetic run in fifty ended in another state."}, "notes": ["A learned potential took the relaxation's first steps, and DFT finished it. No distortion of lower symmetry was looked for, except any that an order of spins or orbitals brings, so the crystal may be unstable against one.", "The values with spin–orbit coupling rest on a further run, with no atom moved. All the others leave it out. In our tests on six compounds, our DFT code and VASP differed by 0.01 eV per atom on average in the coupling's effect on the formation energy.", "The hull is built from a list of measured and predicted phases of these elements, in the same method. Most of those were relaxed by a learned potential and then loosely by DFT, which in a few left the potential's cell as it was.", "In our tests the cohesive energies of 22 transition metals missed by 0.4 eV per atom on average, and a compound carries its elements' errors in proportion.", "The states at the Fermi level are averaged over about 0.1 eV.", "The formation energy is relative to double hcp La, fcc Pd (ferromagnetic in r²SCAN, unlike the real metal; the moments lower that metal by about 10 meV per Pd atom) and fcc Pt.", "Our list of phases has no other structure of this formula, so none was compared."], "structure": {"cell": {"a": 5.407, "c": 4.402}, "sites": [["La", "1a", 0, 0, 0], ["Pd", "3g", 0.5, 0, 0.5], ["Pt", "2c", "1/3", "2/3", 0]], "relaxed_in": "r²SCAN", "before_relaxation": {"source": "a calculated one from the Alexandria database", "space_group": "P6/mmm", "cell": {"a": 5.438, "c": 4.442}, "sites": [["La", "1a", 0, 0, 0], ["Pd", "3g", 0.5, 0, 0.5], ["Pt", "2c", "1/3", "2/3", 0]]}}, "values": {"formation_energy_eV_per_atom": -0.671, "energy_above_hull_meV_per_atom": 45, "cohesive_energy_eV_per_atom": 5.27, "band_gap_eV": 0.0, "states_at_fermi_level_per_eV_per_atom": 0.79, "unenhanced_sommerfeld_coefficient_mJ_per_K2_per_mol_of_atoms": 1.85, "density_g_per_cm3": 12.64, "volume_Å3_per_atom": 18.57, "magnetic_order": "none", "formation_energy_with_spin_orbit_eV_per_atom": -0.654, "band_gap_with_spin_orbit_eV": 0.0, "states_at_fermi_level_with_spin_orbit_per_eV_per_atom": 0.8, "dimensions_of_bonding": 3, "is_polar": false, "nearest_neighbours_Å": {"Pd–Pt": 2.7, "La–Pt": 3.12}, "neighbours": {"La": "6 Pt at 3.12 Å and 12 Pd at 3.49 Å", "Pd": "4 Pt at 2.70 Å, 4 Pd at 2.70 Å and 4 La at 3.49 Å [icosahedron]", "Pt": "6 Pd at 2.70 Å, 3 La at 3.12 Å and 3 Pt at 3.12 Å"}, "lowest_mixture_of_other_formulas": [{"formula": "LaPd4Pt", "space_group": "Cmmm", "share_of_atoms": 0.5, "formation_energy_eV_per_atom": -0.656, "structure_is_by_analogy": true}, {"formula": "LaPd2Pt3", "space_group": "P6/mmm", "share_of_atoms": 0.5, "formation_energy_eV_per_atom": -0.776, "structure_is_from": "OQMD"}], "energy_above_that_mixture_meV_per_atom": 45}, "notes_on_the_results": {"notes": ["The relaxed crystal is itself among the listed phases, one from Alexandria.", "No lower state came from starting with parallel or opposed spins."]}, "run_times": {"relaxation_and_ground_state": ["The learned potential PET-MAD, first guess at the structure, which DFT may not use (6 atoms): 14 s on 4 vCPUs (Intel Xeon).", "Our DFT code, r²SCAN single point, 10 runs: from 4 s (6 atoms, 384 k-points, light settings) to 81 s (12 atoms, 192 k-points, spin-polarised, light settings) on 4 vCPUs, summing to 3.7 min.", "Our DFT code, r²SCAN single point, 2 runs (12 atoms, spin-polarised, light settings): 8 s (196 k-points) and 19 s (192 k-points) on 16 vCPUs.", "Our DFT code, r²SCAN relaxation, 2 runs (6 atoms): 8 s (441 k-points, 5 steps) and 19 s (891 k-points, 4 steps) on 4 vCPUs (Intel Xeon 6975P-C).", "Our DFT code, r²SCAN single point with band energies (6 atoms, 576 k-points, bands at 166 k-points): 20 s on 4 vCPUs (Intel Xeon Platinum 8124M).", "Our DFT code, r²SCAN single point with density of states (6 atoms, 189 k-points, 1,512-point k-mesh for the density of states): 13 s on 4 vCPUs (Intel Xeon Platinum 8488C).", "Our DFT code, r²SCAN+SOC single point with density of states (6 atoms, 189 k-points, 1,512-point k-mesh for the density of states): 29 s on 4 vCPUs (Intel Xeon 6975P-C).", "Together these used 29 vCPU-minutes."]}}